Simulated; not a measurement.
{"formula": "SrY2S4", "space_group": "Pnma", "property": "point defect", "of": {"defect": "Cl on S's site", "site": ["S", "4c", 0.4763, 0.25, 0.2842]}, "method": {"name": "HSE06 supercell at one k-point, with the atoms held where r²SCAN left them after a search in PBEsol, and corrected for its size", "program": "VASP 6.6.1, with our DFT code for the band gap and the permittivities, and pydefect 0.10.1 for the correction", "known_error": "Twenty donors' levels were 0.13 eV from measured ones on average, but the eight deeper than 0.1 eV were 0.3 off and the worst 1.2."}, "notes": ["Only the nearest neighbours are listed, so longer bonds may be left out.", "The remaining notes are on the crystal's structure and ground state.", "The gap in r²SCAN is typically 20 to 30% too narrow, by our tests."], "caution": "Some of these results are doubtful; see the notes after them.", "values": {"host_band_gap_eV": 2.76, "stable_charges": [1, 0], "transition_levels": [{"charges": "+1/0", "above_valence_band_eV": 2.73, "below_conduction_band_eV": 0.03, "kind": "shallow donor"}]}, "structure": {"cell": {"a": 12.039, "b": 3.992, "c": 14.347}, "sites": [["Sr", "4c", 0.2419, 0.25, 0.162], ["Y", "4c", 0.0666, 0.25, 0.3894], ["Y", "4c", 0.0817, 0.25, 0.8994], ["S", "4c", 0.0866, 0.25, 0.578], ["S", "4c", 0.2933, 0.25, 0.8257], ["S", "4c", 0.3707, 0.25, 0.5275], ["S", "4c", 0.4763, 0.25, 0.2842]], "relaxed_in": "r²SCAN", "starting_structure": "a calculated one from the Materials Project"}, "ground_state": {"method": "r²SCAN", "program": "our DFT code", "energy_above_hull_meV_per_atom": 0, "magnetic_order": "none"}, "notes_on_the_results": {"notes": ["Charges from +1 to −1 were calculated, in a supercell of 84 atoms whose images lie 12.0 Å apart. There, at one mean-value k-point, away from Γ, VASP relaxed ten defect structures with PBEsol, and then, with r²SCAN, the best at each charge that the defect held. A relaxation stops, often at its first step in the second functional, once it is predicted to gain under 4 meV more in the first or 8 meV in the second, and that gain is counted. One that runs out of steps may have up to 50 meV left. The size correction (after Kumagai and Oba) uses a static permittivity of 14.5 to 17.0 by axis. Of three sites it is on the one that is lowest at a charge of +1, by 0.23 and 0.31 eV in PBEsol. Its other charges were started only there, and on another site its levels may differ. Of the four sites that S has, only three were calculated.", "VASP then ran HSE06 on two of the defect's structures and on the perfect cell, with the atoms held. Those are the states that were stable in r²SCAN or might become so, and the hybrid hasn't tested any other charge. The valence-band top is the perfect cell's highest level, moved by r²SCAN's step from its k-point to the true top, and the gap of 2.8 eV is HSE06's by our DFT code.", "As the Fermi level rises through the gap, the defect's charge goes from +1 to 0. (+1/0) is shallow: no deeper state of its electron was found, and a hydrogen-like model with a calculated band mass of 0.56 free-electron masses binds it by roughly 0.032 eV. No negative state was found to be stable in the gap.", "Counting from the valence-band top, the study from r²SCAN's energies, in the same gap, has (+1/0) shallow, about 0.032 eV from the conduction-band bottom by a hydrogen-like model.", "At a charge of +1, it has 3 Y at 2.80 to 2.88 Å and 2 Sr at 3.42 to 3.46 Å, where S had 3 Y at 2.68 to 2.72 Å and 2 Sr at 3.29 to 3.32 Å.", "In HSE06 some of the charge is in a band at a charge of 0, so that state is left out.", "At a charge of −1 the extra electrons spread widely from each of the search's usual starting structures that settled in PBEsol, whose conduction band lies too low. So four distorted starting structures were relaxed again at a k-point where that band lies 0.55 eV higher. None gave a settled structure with those electrons localised in the gap. A DX centre isn't ruled out.", "These further numbers aren't settled. A state at a charge of 0 isn't counted, since some of the charge is in a band. If it is counted, then by HSE06's own states, at +1 and 0, (+1/0) lies 0.12 eV inside the conduction band. The energy of so spread an electron depends on the cell. At its one k-point, the perfect crystal's lowest empty level lies 0.30 eV above the conduction-band bottom, and the electron gains up to 0.06 eV by exchange with itself.", "A shallow level's depth isn't the hybrid's own, since the model takes its mass and permittivity from the study in r²SCAN. HSE06 often makes so wide a gap too narrow, by a few tenths of an eV or, in the widest, by over 2 eV, so levels may lie further from one edge or both than is given, and one just inside the true gap may be missed."]}, "run_times": {"this_property": ["Our DFT code, r²SCAN single point (28 atoms, 12 k-points): 19 s on 4 vCPUs (AMD EPYC).", "Our DFT code, HSE06 single point (28 atoms, 12 k-points): 1.8 min on 32 vCPUs (AMD EPYC).", "Our DFT code, r²SCAN single point with band energies (28 atoms, 32 k-points, bands at 4 k-points): 11 s on 16 vCPUs (AMD EPYC).", "Our DFT code, r²SCAN DFPT Γ-point phonons, permittivity and Born charges with their ground state (28 atoms, 24 k-points, further k-points of its own for the field's response): 2.8 min on 16 vCPUs (AMD EPYC).", "pydefect, finite-size charge corrections, 10 runs: 2 to 3 s each on 4 vCPUs, summing to 23 s.", "Its runs, timed or not, include those on the perfect crystal, and the semilocal search for the defect's structures."]}}